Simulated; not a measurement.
{"formula": "Bi2(SeO3)2(SeO4)", "space_group": "C2/c", "property": "electric field gradients and quadrupole couplings", "method": {"name": "r²SCAN", "program": "dft", "known_error": "In our tests on 74 crystals, 83 quadrupole couplings of various elements lay typically 10% from the measured ones, and within 25% four times in five, though small ones can be far off."}, "notes": ["The gradients are for atoms at rest. Vzz is the tensor's principal value of largest size. A coupling is the size of eQVzz/h, for the isotope's tabulated quadrupole moment Q (Stone, IAEA, INDC(NDS)-0833, 2021, and for Bi arXiv:2503.19488). A site's number counts its element's sites in the structure's order. The gradients are calculated with harder PAW data than usual, which can change the gradients at elements other than Bi by about a tenth.", "Spin–orbit coupling is left out, which can move the gradients at and beside Bi. In our tests it moved some heavy elements' by next to nothing, and Bi's in Bi₂Se₃ by over half.", "The remaining notes are on the crystal's structure and ground state.", "With spin–orbit coupling a gap in r²SCAN is usually too narrow, so it needn't be nearer the real one than the gap without."], "caution": "The crystal's structure or ground state is in some doubt; see the notes after the results.", "values": {"sites": {"Bi": {"Vzz_1e21_V_per_m2": -28.0, "asymmetry": 0.28, "Vzz_axis": "at 32° to its shortest bond (to O)", "isotope": "209Bi", "quadrupole_coupling_size_MHz": 286, "highest_NQR_line_MHz": 47.3}, "Se1": {"Vzz_1e21_V_per_m2": -3.0, "asymmetry": 0.09}, "Se2": {"Vzz_1e21_V_per_m2": -36.4, "asymmetry": 0.1}, "O1": {"Vzz_1e21_V_per_m2": 16.6, "asymmetry": 0.11, "isotope": "17O", "quadrupole_coupling_size_MHz": 10.3, "highest_NQR_line_MHz": 3.08}, "O2": {"Vzz_1e21_V_per_m2": 16.8, "asymmetry": 0.13, "isotope": "17O", "quadrupole_coupling_size_MHz": 10.4, "highest_NQR_line_MHz": 3.1}, "O3": {"Vzz_1e21_V_per_m2": 14.4, "asymmetry": 0.41, "isotope": "17O", "quadrupole_coupling_size_MHz": 8.93, "highest_NQR_line_MHz": 2.6}, "O4": {"Vzz_1e21_V_per_m2": 13.8, "asymmetry": 0.5, "isotope": "17O", "quadrupole_coupling_size_MHz": 8.55, "highest_NQR_line_MHz": 2.46}, "O5": {"Vzz_1e21_V_per_m2": 12.8, "asymmetry": 0.49, "isotope": "17O", "quadrupole_coupling_size_MHz": 7.9, "highest_NQR_line_MHz": 2.27}}}, "structure": {"cell": {"a": 16.002, "b": 7.569, "c": 8.092, "beta": 113.03}, "sites": [["Bi", "8f", 0.18, 0.1535, 0.1506], ["Se", "4e", 0, 0.8922, 0.25], ["Se", "8f", 0.1262, 0.4273, 0.4671], ["O", "8f", 0.0195, 0.227, 0.9318], ["O", "8f", 0.0927, 0.0133, 0.3052], ["O", "8f", 0.1297, 0.3748, 0.2653], ["O", "8f", 0.1913, 0.2715, 0.6112], ["O", "8f", 0.2052, 0.3993, 0.0183]], "relaxed_in": "r²SCAN", "starting_structure": "a measured one from the Crystallography Open Database"}, "ground_state": {"method": "r²SCAN", "program": "dft", "energy_above_hull_meV_per_atom": 0, "magnetic_order": "none"}, "notes_on_the_results": {"notes": ["By Löwdin's projections, Bi's p orbital along the axis of Vzz holds 0.55 electrons, and the two across it 0.47 each on average. These counts move charge from anions to cations, so they compare only between sites with like neighbours, and to about 0.03 electron. So small an imbalance says little about the gradient.", "The remaining notes are on the crystal's structure and ground state.", "The ground state's band edges weren't searched for again with spin–orbit coupling, so its gap with that may be too wide.", "Without spin–orbit coupling, a wide gap in r²SCAN of an oxide of Bi is typically within about 10% of the measured edge of absorption."]}, "run_times": {"this_property": ["r²SCAN single point with electric field gradients (30 atoms, 96 k-points, 800 eV cutoff): 20 s on 16 vCPUs (AMD EPYC).", "r²SCAN single point (30 atoms, 96 k-points): 15 s on 16 vCPUs (AMD EPYC).", "Together these used 9.3 vCPU-minutes."]}}